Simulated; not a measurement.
{"formula": "MnRh3Pt", "space_group": "P2_1/m", "property": "plasma frequency and Fermi velocity", "method": {"name": "r²SCAN", "program": "The DFT code and BoltzTraP2 26.3.1", "known_error": "In our tests on 28 metals, its plasma frequencies missed the measured ones by 13% in the median and were mostly too high, most of all in the magnets Fe and FeSn, at 1.7 and 2.6 times the measured."}, "notes": ["BoltzTraP2 interpolated the bands from 11417 irreducible k-points. The sums over the Fermi surface are at 300 K, without spin–orbit coupling. The plasma frequency is Drude's, unscreened. All electrons are taken to have one mean free path λ, which isn't calculated. Correlations that make electrons heavier are left out.", "These are the figures of the magnetic order that is given, and can change much with that order.", "The remaining notes are on the crystal's structure and ground state.", "r²SCAN can give a metal moments that are too large, or that the real one lacks, and can choose the wrong order."], "values": {"plasma_frequency_eV": 2.97, "rms_fermi_velocity_1e5_m_per_s": 2.09, "resistivity_times_mean_free_path_1e-16_ohm_m2": 12.8, "lowest_plasma_frequency_eV": 2.53, "highest_plasma_frequency_eV": 3.49, "resistivity_times_mean_free_path_along_best_axis_1e-16_ohm_m2": 9.48, "resistivity_times_mean_free_path_along_worst_axis_1e-16_ohm_m2": 16.9}, "structure": {"cell": {"a": 6.015, "b": 3.85, "c": 6.067, "beta": 90.3}, "sites": [["Mn", "2e", 0.0534, 0.25, 0.3445], ["Rh", "2e", 0.2433, 0.25, 0.7537], ["Rh", "2e", 0.4512, 0.25, 0.1459], ["Rh", "2e", 0.8494, 0.25, 0.9567], ["Pt", "2e", 0.6603, 0.25, 0.5479]], "relaxed_in": "r²SCAN", "starting_structure": "a calculated one from the Alexandria database"}, "ground_state": {"method": "r²SCAN", "program": "dft", "energy_above_hull_meV_per_atom": 77, "magnetic_order": "antiferromagnetic"}, "notes_on_the_results": {"notes": ["The plasma frequency is 3.49 eV along b, 2.80 at 2° from c and 2.53 at 2° from the normal to the bc plane, with a root mean square of 2.97. On their own k-mesh, these sums have 1.09 states per eV and atom at the Fermi level.", "The resistivity times λ is 9.48 × 10⁻¹⁶ Ω m² along b, 14.5 at 5° from c and 16.9 at 5° from the normal to the bc plane, with a harmonic mean of 12.8."]}, "run_times": {"this_property": ["r²SCAN single point with band energies, 78 runs (20 atoms, 288 k-points, spin-polarised): from 52 s (bands at 76 k-points) to 3.0 min (bands at 270 k-points) on 16 vCPUs, summing to 2.0 h.", "BoltzTraP2, band interpolation and Boltzmann transport, 4 runs (20 atoms): from 10 s (34 bands, 550 irreducible k-points) to 17 s (34 bands, 1,482 irreducible k-points) on 4 vCPUs (Intel Xeon), summing to 51 s.", "BoltzTraP2, band interpolation and Boltzmann transport, 2 runs (20 atoms, 34 bands): 2.3 min (4,060 irreducible k-points) and 9.8 min (11,417 irreducible k-points) on 32 vCPUs (AMD EPYC).", "Together these used 39 vCPU-hours."]}}